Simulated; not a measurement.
{"formula": "Yb3Pd", "space_group": "Pnma", "property": "plasma frequency and Fermi velocity", "method": {"name": "r²SCAN", "program": "The DFT code and BoltzTraP2 26.3.1", "known_error": "In our tests on 28 metals, its plasma frequencies missed the measured ones by 13% in the median and were mostly too high, most of all in the magnets Fe and FeSn, at 1.7 and 2.6 times the measured."}, "notes": ["BoltzTraP2 interpolated the bands from 576 irreducible k-points. The sums over the Fermi surface are at 300 K, without spin–orbit coupling. The plasma frequency is Drude's, unscreened. All electrons are taken to have one mean free path λ, which isn't calculated. Correlations that make electrons heavier are left out.", "The remaining notes are on the crystal's structure and ground state.", "r²SCAN binds trivalent Yb too weakly, by about 0.6 eV for each Yb atom beyond its usual error, and divalent YbCl₂ by 0.4, in our tests against measurement. It also puts Yb's filled 4f levels too high, which narrows the gap of a compound of divalent Yb or closes it."], "caution": "The crystal's structure or ground state is in some doubt; see the notes after the results.", "values": {"plasma_frequency_eV": 1.75, "rms_fermi_velocity_1e5_m_per_s": 2.03, "resistivity_times_mean_free_path_1e-16_ohm_m2": 35.3, "lowest_plasma_frequency_eV": 1.39, "highest_plasma_frequency_eV": 2.0, "resistivity_times_mean_free_path_along_best_axis_1e-16_ohm_m2": 29.0, "resistivity_times_mean_free_path_along_worst_axis_1e-16_ohm_m2": 49.8}, "structure": {"cell": {"a": 7.525, "b": 9.383, "c": 6.346}, "sites": [["Yb", "4c", 0.0349, 0.25, 0.1334], ["Yb", "8d", 0.1757, 0.0616, 0.6583], ["Pd", "4c", 0.3799, 0.25, 0.9462]], "relaxed_in": "r²SCAN", "starting_structure": "a calculated one from the Materials Project"}, "ground_state": {"method": "r²SCAN", "program": "dft", "energy_above_hull_meV_per_atom": 0, "magnetic_order": "none"}, "notes_on_the_results": {"notes": ["The plasma frequency is 2.00 eV along c, 1.80 along a and 1.39 along b, with a root mean square of 1.75. On their own k-mesh, these sums have 0.80 states per eV and atom at the Fermi level.", "The resistivity times λ is 29.0 × 10⁻¹⁶ Ω m² along c, 32.9 along a and 49.8 along b, with a harmonic mean of 35.3.", "The remaining notes are on the crystal's structure and ground state.", "Spin–orbit coupling takes the ground state's density of states at the Fermi level from 0.89 to 5.93 per eV per atom. So large a change may come from a sharp peak, and is then unreliable."]}, "run_times": {"this_property": ["r²SCAN single point with band energies, 8 runs (16 atoms, 120 k-points): from 23 s (bands at 39 k-points) to 72 s (bands at 288 k-points) on 16 vCPUs (AMD EPYC), summing to 7.0 min.", "BoltzTraP2, band interpolation and Boltzmann transport, 4 runs (16 atoms): from 9 s (89 bands, 39 irreducible k-points) to 21 s (91 bands, 576 irreducible k-points) on 4 vCPUs (Intel Xeon), summing to 54 s.", "Together these used 1.9 vCPU-hours."]}}